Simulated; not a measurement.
{"formula": "LuBi2O4I", "space_group": "P4/mmm", "property": "infrared spectrum", "method": {"name": "r²SCAN, from the harmonic vibrations at Γ and the Born charges", "program": "dft", "known_error": "In our tests of r²SCAN on 200 measured infrared and Raman lines of 41 crystals, half of the frequencies were within 1.6% and nine in ten within 7%, soft ones worst, but no intensity was compared with a measurement."}, "notes": ["By symmetry, the optical modes are 2A1g + B1g + 3Eg, seen in Raman spectra alone; 3A2u + 4Eu, seen in infrared spectra alone; and B2u, seen in neither.", "Only a few kinds of bond are examined in naming a mode's motion, so it may also stretch others.", "The lines are at their harmonic, transverse frequencies. Stability away from Γ wasn't calculated. Intensities are areas, averaged over directions and for a mole of the formula as it's written. A relative one has the largest as 100, and is null where symmetry forbids the line. Brackets give the direction of the field that is absorbed. Only the main shares of the kinetic energy are given.", "The values leave out spin–orbit coupling.", "The remaining notes are on the crystal's structure and ground state.", "The gap in r²SCAN is typically 20 to 30% too narrow, by our tests.", "With spin–orbit coupling a gap in r²SCAN is usually too narrow, so it needn't be nearer the real one than the gap without."], "values": {"infrared_active_lines": 7, "strongest_line_cm-1": 253, "its_intensity_km_per_mol": 4524, "total_intensity_km_per_mol": 7370, "highest_polar_longitudinal_frequency_cm-1": 529, "lines": [{"frequency_cm-1": 58, "symmetry": "Eg", "relative_intensity": null, "raman_active": true, "kinetic_energy": "Bi 95%"}, {"frequency_cm-1": 59, "symmetry": "Eu (⊥ c)", "relative_intensity": 3, "raman_active": false, "kinetic_energy": "I 83%"}, {"frequency_cm-1": 66, "symmetry": "A2u (∥ c)", "relative_intensity": 3, "raman_active": false, "kinetic_energy": "I 81%"}, {"frequency_cm-1": 100, "symmetry": "Eu (⊥ c)", "relative_intensity": 0, "raman_active": false, "kinetic_energy": "Lu 69%, Bi 31%"}, {"frequency_cm-1": 125, "symmetry": "A1g", "relative_intensity": null, "raman_active": true, "kinetic_energy": "Bi 96%"}, {"frequency_cm-1": 184, "symmetry": "A2u (∥ c)", "relative_intensity": 0, "raman_active": false, "kinetic_energy": "Lu 64%, Bi 35%"}, {"frequency_cm-1": 253, "symmetry": "Eu (⊥ c)", "relative_intensity": 100, "raman_active": false, "kinetic_energy": "O 91%", "motion": "stretches Lu–O"}, {"frequency_cm-1": 261, "symmetry": "Eg", "relative_intensity": null, "raman_active": true, "kinetic_energy": "O 95%", "motion": "stretches Bi–O and Lu–O"}, {"frequency_cm-1": 297, "symmetry": "B2u", "relative_intensity": null, "raman_active": false, "kinetic_energy": "O 100%", "motion": "stretches Lu–O and Bi–O"}, {"frequency_cm-1": 399, "symmetry": "A2u (∥ c)", "relative_intensity": 35, "raman_active": false, "kinetic_energy": "O 92%", "motion": "stretches Lu–O and Bi–O"}, {"frequency_cm-1": 441, "symmetry": "B1g", "relative_intensity": null, "raman_active": true, "kinetic_energy": "O 100%", "motion": "stretches Lu–O and Bi–O"}, {"frequency_cm-1": 456, "symmetry": "Eg", "relative_intensity": null, "raman_active": true, "kinetic_energy": "O 100%", "motion": "stretches Bi–O and Lu–O"}, {"frequency_cm-1": 460, "symmetry": "Eu (⊥ c)", "relative_intensity": 21, "raman_active": false, "kinetic_energy": "O 100%", "motion": "stretches Bi–O"}, {"frequency_cm-1": 545, "symmetry": "A1g", "relative_intensity": null, "raman_active": true, "kinetic_energy": "O 96%", "motion": "stretches Lu–O and Bi–O"}]}, "structure": {"cell": {"a": 3.879, "c": 9.668}, "sites": [["Lu", "1a", 0, 0, 0], ["Bi", "2h", 0.5, 0.5, 0.2528], ["O", "4i", 0, 0.5, 0.1384], ["I", "1b", 0, 0, 0.5]], "relaxed_in": "r²SCAN", "starting_structure": "a measured one from the Crystallography Open Database"}, "ground_state": {"method": "r²SCAN", "program": "dft", "energy_above_hull_meV_per_atom": 0, "magnetic_order": "none"}, "notes_on_the_results": {"notes": ["The Born charges, as means over directions and each element's atoms, are 4.30 for Lu, 4.46 for Bi, −2.85 for O and −1.84 for I. A line's dipole needn't follow from the mean Born charges, since their principal values run from 3.69 to 5.54 for Lu, from 3.05 to 5.17 for Bi and from −3.95 to −2.17 for O."]}, "run_times": {"this_property": ["r²SCAN DFPT Γ-point phonons, permittivity and Born charges with their ground state (8 atoms, 100 k-points, further k-points of its own for the field's response): 20 s on 16 vCPUs (AMD EPYC)."]}}